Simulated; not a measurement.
{"formula": "RaLaCuO2(BO3)", "space_group": "P4bm", "property": "relaxed structure and formation energy", "method": {"name": "r²SCAN+U (U = 3 eV on Cu)", "program": "dft", "known_error": "On oxides, oxysalts and halides of mono- and divalent Cu in our tests, each left out of the fit of its elements' energies, it missed measured formation enthalpies by 0.02 eV per atom on average."}, "notes": ["A learned potential took the relaxation's first steps, and DFT finished it. No distortion of lower symmetry was looked for, except any that an order of spins or orbitals brings, so the crystal may be unstable against one.", "The values with spin–orbit coupling rest on a further run, with no atom moved and the spins started along c. All the others leave it out.", "The hull is built from a list of measured and predicted phases of these elements, in the same method. Most of those were relaxed by a learned potential and then loosely by DFT, which in a few left the potential's cell as it was.", "The energies of the metals with a U, and of O₂, F₂ and Cl₂, each have a shift that is fitted to measured formation enthalpies.", "A label such as O1 counts that element's sites, in the structure's order.", "Our list of phases has no other structure of this formula, so none was compared.", "Nearly all the compounds of Ra from which the hull is built are copies of like elements' compounds, so a missing competing phase is likelier than usual.", "Radium has no stable isotope, so this crystal is radioactive.", "In our tests on ten oxides and oxychlorides of divalent Cu, the gap in r²SCAN with a U missed measured ones by 0.4 eV on average, and was from 1.0 too narrow to 0.4 too wide.", "r²SCAN+U can choose the wrong magnetic order, or give one to a crystal that really has none."], "caution": "Some of these results are doubtful; see the notes after them.", "values": {"formation_energy_eV_per_atom": -2.76, "energy_above_hull_meV_per_atom": 0, "band_gap_eV": 1.17, "gap_is_direct": false, "least_direct_gap_eV": 1.67, "density_g_per_cm3": 7.15, "volume_Å3_per_atom": 13.4, "magnetic_order": "antiferromagnetic", "kind_of_order_is_decided_in_this_method": true, "net_moment_μB_per_formula_unit": 0.0, "formation_energy_with_spin_orbit_eV_per_atom": -2.76, "band_gap_with_spin_orbit_eV": 1.16, "dimensions_of_bonding": 3, "is_polar": true, "nearest_neighbours_Å": {"B–O": 1.38, "Cu–O": 1.97, "La–O": 2.53, "Ra–O": 2.84}, "neighbours": {"Ra": "12 O (4 at 2.84, 4 at 2.99 and 4 at 3.26 Å) [distorted RaO₁₂ cuboctahedron]", "La": "8 O at 2.53 Å", "Cu": "5 O (2 at 1.97, 2 at 2.01 and 1 at 2.50 Å) [CuO₅ square pyramid]", "B": "3 O (2 at 1.38 and 1 at 1.39 Å)", "O1": "1 B at 1.39 Å, 1 Cu at 2.50 Å (B–O–Cu 180°) and 4 Ra at 2.84 Å", "O2": "1 B at 1.38 Å, 2 La at 2.53 Å and 2 Ra at 3.26 Å", "O3": "2 Cu at 1.97 and 2.01 Å (172° apart), 2 La at 2.53 Å and 2 Ra at 2.99 Å"}, "shortest_distances_of_other_pairs_Å": {"La–Cu": 3.29, "Ra–B": 3.34, "Ra–Cu": 3.5, "Ra–La": 3.8, "Ra–Ra": 3.97, "La–La": 3.97, "Cu–Cu": 3.97}, "lowest_mixture_of_other_formulas": [{"formula": "Ra2Cu(BO3)2", "space_group": "Pnma", "share_of_atoms": 0.611, "formation_energy_eV_per_atom": -2.61, "structure_is_by_analogy": true}, {"formula": "La2CuO4", "space_group": "I4/mmm", "share_of_atoms": 0.389, "formation_energy_eV_per_atom": -2.946, "structure_is_from": "the Materials Project"}], "energy_above_that_mixture_meV_per_atom": -20}, "structure": {"cell": {"a": 5.62, "c": 7.635}, "sites": [["Ra", "2a", 0, 0, 0], ["La", "2a", 0, 0, 0.4983], ["Cu", "2b", 0.5, 0, 0.2737], ["B", "2b", 0.5, 0, 0.7644], ["O", "2b", 0.5, 0, 0.946], ["O", "4c", 0.1524, 0.6524, 0.6774], ["O", "4c", 0.2526, 0.7526, 0.2926]], "relaxed_in": "r²SCAN+U (U = 3 eV on Cu)", "before_relaxation": {"source": "a guess, made by putting other elements into another crystal's structure, with its cell estimated from like compounds, by learned potentials and a fit to DFT's volumes", "space_group": "P4bm", "cell": {"a": 5.626, "c": 7.688}, "sites": [["Ra", "2a", 0, 0, 0], ["La", "2a", 0, 0, 0.486], ["Cu", "2b", 0.5, 0, 0.2691], ["B", "2b", 0.5, 0, 0.7519], ["O", "2b", 0.5, 0, 0.9327], ["O", "4c", 0.1525, 0.6525, 0.6652], ["O", "4c", 0.2525, 0.7525, 0.2817]]}}, "notes_on_the_results": {"notes": ["Through its 12 O, Ra shares faces with 4 Ra, 2 La and 4 Cu, edges with 4 B, and corners with 4 Ra and 8 La. Through its 8 O, La shares faces with 2 Ra, edges with 4 La and 4 Cu, and corners with 8 Ra and 4 B. Through its 5 O, Cu shares faces with 4 Ra, edges with 4 La, and corners with 4 Cu (Cu–O–Cu 172°) and 1 B. Through its 3 O, B shares edges with 4 Ra, and corners with 4 La and 1 Cu.", "The formation energy is relative to bcc Ra, double hcp La, Cu's fitted energy, α-rhombohedral B and O₂'s fitted energy.", "The relaxed crystal is itself among the listed phases, one built by analogy with a form of BaLaCuBO₅.", "Occupations of the d shells' natural orbitals, out of 1 for each spin, with U = 3 eV on Cu: Cu, majority 1.00 × 3, 0.98, 0.97 and minority 1.00 × 3, 0.98, 0.42.", "The electrons with a U may settle in several states, and this is the lowest that a search found in this cell.", "The band gap is indirect, from X to M. The least direct gap lies at A."]}, "run_times": {"relaxation_and_ground_state": ["The learned potential PET-MAD, first guess at the structure, which DFT may not use (18 atoms): 19 s on 4 vCPUs (AMD EPYC).", "r²SCAN+U single point, 9 runs (18 atoms): from 36 s (108 k-points, light settings) to 2.7 min (150 k-points, spin-polarised, light settings) on 4 vCPUs, summing to 12 min.", "r²SCAN+U single point, 9 runs (spin-polarised): from 31 s (18 atoms, 180 k-points, light settings) to 2.3 min (36 atoms, 90 k-points, light settings) on 16 vCPUs (Intel Xeon), summing to 9.6 min.", "r²SCAN+U search for the lowest filling of the orbitals, 2 runs (18 atoms, 18 k-points, spin-polarised, light settings): 44 s to 3.6 min each on 4 vCPUs (Intel Xeon).", "r²SCAN+U relaxation, with its SCF unconverged (18 atoms, 150 k-points, spin-polarised, 4 steps): 6.5 min on 16 vCPUs (Intel Xeon).", "r²SCAN+U relaxation, 2 runs (18 atoms, 150 k-points, spin-polarised): 6.7 min (8 steps) and 14 min (12 steps) on 16 vCPUs (Intel Xeon).", "r²SCAN+U single point with band energies, 3 runs (18 atoms, 150 k-points, spin-polarised): from 63 s (bands at 8 k-points) to 79 s (bands at 42 k-points) on 16 vCPUs (Intel Xeon), summing to 3.6 min.", "r²SCAN+U single point with band energies (18 atoms, 36 k-points, bands at 13 k-points, spin-polarised): 1.9 min on 4 vCPUs (Intel Xeon).", "r²SCAN+U+SOC single point with band energies (18 atoms, 36 k-points, bands at 13 k-points): 83 s on 16 vCPUs (Intel Xeon).", "Together these used 12 vCPU-hours."]}}